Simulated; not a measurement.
{"formula": "In7GeIrO8", "space_group": "F-43m", "property": "infrared spectrum", "method": {"name": "r²SCAN, from the harmonic vibrations at Γ and the Born charges", "program": "dft", "known_error": "In our tests of r²SCAN on 200 measured infrared and Raman lines of 41 crystals, half of the frequencies were within 1.6% and nine in ten within 7%, soft ones worst, but no intensity was compared with a measurement."}, "notes": ["By symmetry, the optical modes are 3A1 + 3E, seen in Raman spectra alone; 9T2, seen in both Raman and infrared spectra; and 4T1, seen in neither.", "Only a few kinds of bond are examined in naming a mode's motion, so it may also stretch others.", "The lines are at their harmonic, transverse frequencies. Stability away from Γ wasn't calculated. Intensities are areas, averaged over directions and for a mole of the formula as it's written. A relative one has the largest as 100, and is null where symmetry forbids the line. Only the main shares of the kinetic energy are given.", "The values leave out spin–orbit coupling.", "The remaining notes are on the crystal's structure and ground state.", "The gap of an oxide of Zn, Cd, In or tetravalent Sn in r²SCAN is often half the real one."], "structure": {"cell": {"a": 10.162}, "sites": [["In", "4a", 0, 0, 0], ["In", "24g", 0.5007, 0.25, 0.25], ["Ge", "4b", 0.5, 0.5, 0.5], ["Ir", "4c", 0.25, 0.25, 0.25], ["O", "16e", 0.6011, 0.6011, 0.6011], ["O", "16e", 0.8796, 0.8796, 0.8796]], "relaxed_in": "r²SCAN", "starting_structure": "a calculated one from the Materials Project"}, "values": {"infrared_active_lines": 9, "strongest_line_cm-1": 364, "its_intensity_km_per_mol": 7317, "total_intensity_km_per_mol": 12919, "highest_polar_longitudinal_frequency_cm-1": 667, "lines": [{"frequency_cm-1": 60, "symmetry": "T1", "relative_intensity": null, "raman_active": false, "kinetic_energy": "In 98%"}, {"frequency_cm-1": 84, "symmetry": "T2", "relative_intensity": 0, "raman_active": true, "kinetic_energy": "In 86%"}, {"frequency_cm-1": 99, "symmetry": "T1", "relative_intensity": null, "raman_active": false, "kinetic_energy": "In 95%"}, {"frequency_cm-1": 123, "symmetry": "T2", "relative_intensity": 4, "raman_active": true, "kinetic_energy": "In 63%, Ir 27%"}, {"frequency_cm-1": 178, "symmetry": "E", "relative_intensity": null, "raman_active": true, "kinetic_energy": "In 97%"}, {"frequency_cm-1": 187, "symmetry": "T2", "relative_intensity": 25, "raman_active": true, "kinetic_energy": "Ge 48%, O 30%, In 22%", "motion": "shifts GeO₄ groups"}, {"frequency_cm-1": 196, "symmetry": "T2", "relative_intensity": 0, "raman_active": true, "kinetic_energy": "In 87%"}, {"frequency_cm-1": 243, "symmetry": "T1", "relative_intensity": null, "raman_active": false, "kinetic_energy": "O 96%", "motion": "turns GeO₄ groups"}, {"frequency_cm-1": 244, "symmetry": "T2", "relative_intensity": 2, "raman_active": true, "kinetic_energy": "In 60%, Ir 39%"}, {"frequency_cm-1": 246, "symmetry": "A1", "relative_intensity": null, "raman_active": true, "kinetic_energy": "In 100%"}, {"frequency_cm-1": 333, "symmetry": "E", "relative_intensity": null, "raman_active": true, "kinetic_energy": "O 100%", "motion": "bends GeO₄ groups"}, {"frequency_cm-1": 364, "symmetry": "T2", "relative_intensity": 100, "raman_active": true, "kinetic_energy": "O 77%, Ge 17%", "motion": "bends GeO₄ groups"}, {"frequency_cm-1": 392, "symmetry": "T1", "relative_intensity": null, "raman_active": false, "kinetic_energy": "O 97%", "motion": "stretches In–O"}, {"frequency_cm-1": 401, "symmetry": "T2", "relative_intensity": 30, "raman_active": true, "kinetic_energy": "O 97%", "motion": "stretches In–O"}, {"frequency_cm-1": 434, "symmetry": "T2", "relative_intensity": 0, "raman_active": true, "kinetic_energy": "O 91%", "motion": "stretches In–O"}, {"frequency_cm-1": 437, "symmetry": "E", "relative_intensity": null, "raman_active": true, "kinetic_energy": "O 98%", "motion": "stretches In–O"}, {"frequency_cm-1": 497, "symmetry": "A1", "relative_intensity": null, "raman_active": true, "kinetic_energy": "O 100%", "motion": "stretches In–O"}, {"frequency_cm-1": 655, "symmetry": "T2", "relative_intensity": 14, "raman_active": true, "kinetic_energy": "O 83%, Ge 17%", "motion": "stretches Ge–O antisymmetrically"}, {"frequency_cm-1": 708, "symmetry": "A1", "relative_intensity": null, "raman_active": true, "kinetic_energy": "O 100%", "motion": "stretches Ge–O symmetrically"}]}, "ground_state": {"method": "r²SCAN", "program": "dft", "energy_above_hull_meV_per_atom": 0, "magnetic_order": "none"}, "notes_on_the_results": {"notes": ["The Born charges, as means over directions and each element's atoms, are 3.08 for In, 3.23 for Ge, −3.47 for Ir and −2.67 for O. A line's dipole needn't follow from the mean Born charges, since their principal values run from −3.11 to −2.03 for O. A flat surface's strongest phonon polariton, at which the permittivity is −1, lies at 473 cm⁻¹."]}, "run_times": {"this_property": ["r²SCAN DFPT Γ-point phonons, permittivity and Born charges with their ground state (17 atoms, 5×5×5 k-mesh, further k-points of its own for the field's response): 2.2 min on 16 vCPUs (AMD EPYC)."]}}